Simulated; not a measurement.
{"property": "capture of carriers at a defect's level", "host": "crystalline InGaZnO₄, with Ga and Zn ordered in rows", "formula": "InGaZnO4", "space_group": "P2/m", "defect": "a vacancy of O", "symbol": "v_O", "level": "(+2/+1)", "lies_on": "site 2 of O's 4 kinds (1 Ga and 3 In at a mean 2.15 Å in the crystal)", "method": "Every value is calculated by DFT, and not measured, in our plane-wave PAW DFT code. Each is under its method's name: the screened hybrid HSE06; DD-r²SCAN, which is r²SCAN with a share of 1/ε∞ = 0.247 of unscreened exact exchange; the middle-range hybrid HISS; or plain r²SCAN, whose gap is too narrow. The cell has 168 sites, on r²SCAN's lattice, with one mean-value k-point and smooth cutoffs centred on 510 eV (HSE06 and HISS) and 540 eV (DD-r²SCAN and r²SCAN). Each charge's start came from a search of many sites, shapes and spins in r²SCAN and HSE06, on an earlier build. HSE06 relaxed those starts. To find two states that a downhill path joins, one charge's structure is then given the other charge and relaxed. Each method relaxed both states at those spins, and followed each along the line through the minima, with closed shells kept unpolarised. Lower electronic states were searched for at both minima's structures, and not at the other points. The points take a looser SCF tolerance than the default, which moved a test's energy by under 0.2 meV. Where the carrier leaves its orbital on the defect, the difference of the two curves is extended as a straight line. Levels have Kumagai and Oba's correction (Phys. Rev. B 89, 195205), and count from that method's own band edges. The ions beyond the cell are added, as a second vibration that a point charge displaces, to the relaxation energies, Huang–Rhys factors, light, barriers and cross-sections. Cross-sections follow Alkauskas, Yan and Van de Walle (Phys. Rev. B 90, 075202), on each method's anharmonic curves. All take HSE06's electron–phonon coupling with the bands within 26 meV of the edge, uncorrected for the cell's charge, and a point charge's Sommerfeld factor at HSE06's harmonic mean mass. That analysis is by our own code. There is no spin–orbit coupling, dispersion term, vibrational entropy or narrowing of the gap by vibrations.", "lab_check": {"result": "This kind missed most of the marks that were set before it was compared with measurements. Only its levels passed. The figures are HSE06's, mostly for Si, Ge and GaN, and no gate oxide or silicon nitride was checked.", "levels": "Passed in HSE06 and DD-r²SCAN, and missed in the other two. 55 of 57 were found, and missed by 0.13 eV on average (10% of the gap), and by up to 0.67. DD-r²SCAN's missed by 0.13, HISS's by 0.18 and r²SCAN's by 0.28. Differences within a host missed by 0.14 eV, which is 90% of their mean size, though those over 0.2 eV had the right sign in 93% of pairs. The only three in oxides (Ga₂O₃ and ZnO) were all about 0.4 eV too shallow (34 to 71% of their depth). HSE06's gaps of GaN and AlN are 8% too narrow, and the other hybrids' 5 to 16% too wide. Oxides' gaps may be further off.", "relaxation_energies": "Missed. 20 were too large by 0.17 eV on average (53% of the measured mean), as an offset and not a factor, and the other hybrids' were larger still. In GaN about 0.07 eV of that comes from how the measured ones are defined. Changes within a host were good to 28%, and those over 0.1 eV had the right sign in 96% of pairs. Ten phonon energies were 37% too low, largely as they leave out the ions beyond the cell.", "light": "Missed. All 16 energies were too low, by 0.45 eV on average (17%; DD-r²SCAN's missed by 12% and HISS's by 11%) and by up to 1.3 in ZnO, though changes over 0.2 eV within a host all had the right sign. Ten widths in GaN were within 11% on average, but their order was unreliable.", "cross_sections": "Missed badly. 30 of 44 got a value. The 16 that release under three times their relaxation energy were off by a median factor of 10, and by up to 10⁵. The other 14 were off by a median factor of about 6,000, and by up to 10¹⁰ or more, nearly all too low, as were all 7 at attractive centres.", "barriers": "Missed. The cross-sections' own had a value for only 11, which missed by 0.02 eV on average, or as much as their size. Of the 16 classical barriers on the curves, 8 were under 0.1 eV, and the rest were 0.12 to 2.3 eV. So a high barrier or a small cross-section here doesn't show that the real capture is slow."}, "known_error": "A random sample, of 69 levels of 25 defects, was repeated in HSE06 in a cell about twice as large, at one k-point. In gaps over 2 eV the levels moved by 0.3% of the gap on average, the relaxation energies by 1.5% of their mean and the barriers by 5% of theirs. In narrower gaps those were 1.3%, 7% and 27%, the last mostly in a few cases. Cross-sections typically moved under twofold, but at worst by over 10⁵ (in Ge). By the later, fuller set of those repeats, about one in nine distances between the minima, and one in seven Huang–Rhys factors, moved by 10% or more. Searching 26 crossings in all coordinates changed their barriers by about 20% of their mean, and lowered 5 by over 0.1 eV. In a small cell, VASP's HSE06 repeated 172 sums of the two relaxation energies to 0.3% of their mean in the wider gaps, and to 0.5% in the narrower. In one more it ended in another electronic state, and was 55% higher. A barrier that rests on an extended curve is rough. Searching 61 defects again, with three times the random moves, found a lower state at 7 of their 183 stable charges (4%).", "definitions": "Q is the mass-weighted distance along the straight line from the higher charge's minimum (x = 0) to the lower's (x = 1). A charge's relaxation energy is its energy at the other's structure above its own minimum. Its phonon energy is from the cell's curvature along Q about that minimum, and its Huang–Rhys factor counts the phonons in its relaxation. A barrier on the curves is the least classical energy at which the two states meet, with the carrier at its band's edge. Tunnelling or a crossing off the line can make a real activation energy far lower, and a repulsive centre's field adds to it. Marcus's is (released − λ)²/4λ, for the mean relaxation energy λ, where the two are within twofold. A capture is inverted if it releases more than the final charge's relaxation energy. Light's energies are vertical ones, between the level and that band's edge. They're given where they lie in the gap and both charges keep the carrier on the defect, and don't show that it glows. A width is at half height, for a Gaussian. It takes one vibration along the line for all those in the cell, and so is narrower than they would give wherever soft and stiff ones both take part. A cross-section is for direct capture by many phonons alone, into one final structure, and is the coefficient over √(3kT/m), with the density-of-states mass. It leaves out capture through excited or hydrogen-like states, other vibrations, Auger capture and light, so a real one can be far larger. The carrier is taken to be in its band, though many oxides trap holes by themselves. A host's atom between the sites, with an empty site beside it, has sometimes just swung aside by about 1 Å, with its bonds whole. A small v is a vacancy.", "notes_with_values_in_HSE06_unless_they_name_another_method": ["Some of these results are doubtful; see the notes after them."], "band_gap_eV": {"HSE06": 3.02, "DD-r²SCAN": 4.08, "HISS": 4.04, "r²SCAN": 1.79}, "level_above_valence_band_eV": {"HSE06": 2.83, "DD-r²SCAN": 3.42, "HISS": 3.55, "r²SCAN": 1.8}, "distance_between_the_minima_u½Å": {"HSE06": 3.62, "DD-r²SCAN": 3.83, "HISS": 3.78, "r²SCAN": 3.28}, "longest_move_of_an_atom_Å": {"HSE06": 0.24, "DD-r²SCAN": 0.27, "HISS": 0.22, "r²SCAN": 0.16}, "part_of_each_relaxation_energy_from_ions_beyond_the_cell_eV": 0.26, "states": [{"charge": 2, "net_spin_μB": 0, "structure_in_HSE06": "A 4-fold site of O is empty.", "relaxation_energy_eV": {"HSE06": 0.94, "DD-r²SCAN": 1.06, "HISS": 1.13, "r²SCAN": 0.8}, "phonon_energy_meV": {"HSE06": 21, "DD-r²SCAN": 22, "HISS": 23, "r²SCAN": 21}, "Huang_Rhys_factor": {"HSE06": 36.0, "DD-r²SCAN": 41.0, "HISS": 42.0, "r²SCAN": 30.0}}, {"charge": 1, "net_spin_μB": 1, "structure_in_HSE06": "A 4-fold site of O is empty.", "relaxation_is_a_rough_one_from_an_extended_curve_in": "HSE06, DD-r²SCAN, HISS and r²SCAN", "relaxation_energy_eV": {"HSE06": 0.71, "DD-r²SCAN": 0.89, "HISS": 0.95, "r²SCAN": 0.59}, "phonon_energy_meV": {"HSE06": 18, "DD-r²SCAN": 20, "HISS": 21, "r²SCAN": 17}, "Huang_Rhys_factor": {"HSE06": 29.0, "DD-r²SCAN": 35.0, "HISS": 36.0, "r²SCAN": 23.0}}], "electron_capture": {"reaction": "v_O(+2) + e⁻ → v_O(+1)", "centre": "attractive", "energy_released_eV": {"HSE06": 0.19, "DD-r²SCAN": 0.66, "HISS": 0.49, "r²SCAN": -0.01}, "barrier_rests_on_an_extended_curve_in": "HSE06, DD-r²SCAN, HISS and r²SCAN", "barrier_on_the_curves_eV": {"DD-r²SCAN": 0.02, "HISS": 0.06}, "Marcus's_barrier_eV": {"HSE06": 0.12, "DD-r²SCAN": 0.02, "HISS": 0.07, "r²SCAN": 0.18}, "absorbed_light_that_frees_the_carrier_eV": {"HSE06": 1.13, "DD-r²SCAN": 1.72, "HISS": 1.63, "r²SCAN": 0.79}, "doubts_on_the_cross_section": "A value over 1.7e-13 cm² passes what s-wave scattering allows at 300 K, so it only shows that the capture is very fast.", "direct_multiphonon_cross_section_at_300_K_cm²": {"HSE06": 1.8e-13, "DD-r²SCAN": 6.7e-12, "HISS": 1.1e-12, "r²SCAN": 1.2e-14}, "its_range_among_the_hybrids_in_decades": 1.6, "in_HSE06": {"coupling_eV_per_u½Å": 0.21, "coupling_taken_at": "v_O(+1)", "Sommerfeld_factor_at_300_K": 14.0, "coefficient_at_300_K_cm³_per_s": 4.2e-06, "cross_section_cm²": {"150 K": 5.1e-14, "450 K": 2.9e-13}, "its_activation_energy_near_300_K_eV": 0.04}}, "hole_capture": {"reaction": "v_O(+1) + h⁺ → v_O(+2)", "centre": "repulsive", "energy_released_eV": {"HSE06": 2.83, "DD-r²SCAN": 3.42, "HISS": 3.55, "r²SCAN": 1.8}, "Marcus's_barrier_eV": {"HSE06": 1.21, "DD-r²SCAN": 1.54, "HISS": 1.51, "r²SCAN": 0.44}, "emitted_light_eV": {"HSE06": 1.89, "DD-r²SCAN": 2.36, "HISS": 2.42, "r²SCAN": 1.0}, "its_width_at_0_K_eV": {"HSE06": 0.44, "DD-r²SCAN": 0.45, "HISS": 0.47, "r²SCAN": 0.42}, "doubts_on_the_cross_section": "In HSE06 the capture releases over three times its relaxation energy, where one vibration gives far too little, and other routes usually take over. The coupling along the line is very weak, as it is where symmetry forbids it, so other vibrations, or a band just past the edge, may carry the capture.", "direct_multiphonon_cross_section_at_300_K_cm²": {"HSE06": "under 1e-24", "DD-r²SCAN": "under 1e-24", "HISS": "under 1e-24", "r²SCAN": "under 1e-24"}, "in_HSE06": {"coupling_eV_per_u½Å": 0.0004, "coupling_taken_at": "v_O(+1)", "Sommerfeld_factor_at_300_K": 0.00055}}, "agreement_between_methods": {"the_level_lies": {"in the gap's upper half": "HSE06, DD-r²SCAN and HISS", "outside the gap": "r²SCAN"}, "the_lower_barrier_on_the_curves_is": {"the electron's": "HSE06, DD-r²SCAN, HISS and r²SCAN"}, "the_electron's_capture_is": {"not inverted": "HSE06, DD-r²SCAN, HISS and r²SCAN"}, "the_hole's_capture_is": {"inverted": "HSE06, DD-r²SCAN, HISS and r²SCAN"}, "range_of_λ_among_the_hybrids_as_percent_of_its_mean": 22}, "atoms_in_HSE06": {"orbital_that_takes_the_carrier": "By Löwdin's projections at x = 0.5 and one k-point, which can make like atoms differ, it has 12% on In2 (mostly p), 11% on In3 (mostly p) and 8% on In1 (mostly p), and 13% on the half of the atoms that is furthest from the defect.", "bonds_and_near_distances_that_change_most_Å_from_+2_to_+1": ["In2–In3 3.585 → 3.355", "In3–Ga1 4.138 → 3.945", "In2–Ga1 4.108 → 3.929", "O9–Zn3 2.393 → 2.309", "O7–In2 2.095 → 2.158", "In3–O8 2.096 → 2.156", "Zn2–O2 2.077 → 2.022", "Ga2–O10 2.201 → 2.148", "Zn1–O3 2.066 → 2.014"], "shortest_distances_between_a_vacancy's_neighbours_Å": ["In–In 3.58 → 3.36 (3.30 in the perfect crystal)", "In–In 3.62 → 3.45 (3.32 in the perfect crystal)", "In–In 3.63 → 3.46 (3.32 in the perfect crystal)", "In–Ga 3.93 → 3.92 (3.63 in the perfect crystal)", "In–Ga 4.11 → 3.93 (3.61 in the perfect crystal)", "In–Ga 4.14 → 3.94 (3.61 in the perfect crystal)"], "columns": "atom | place at x = 0, in Å from the defect's middle | move to x = 1, in Å | moments at x = 0 and 1, in μB | Bader charges likewise", "nearest_atoms": ["Ga1 | -0.01 -0.01 2.25 | 0.01 0.01 -0.03 | 0.00 0.05 | 1.94 1.91", "O1 | -1.46 -0.85 1.55 | -0.06 -0.03 0.23 | 0.00 0.02 | -1.33 -1.34", "In1 | -1.82 -1.05 -1.08 | 0.07 0.04 -0.06 | 0.00 0.10 | 1.95 1.85", "In2 | 1.79 -1.03 -1.30 | -0.10 0.07 0.10 | 0.00 0.16 | 1.93 1.74", "In3 | 0.01 2.08 -1.32 | 0.01 -0.12 0.12 | 0.00 0.16 | 1.93 1.75", "O2 | -1.56 0.87 -2.00 | -0.06 0.05 -0.10 | 0.00 0.06 | -1.29 -1.29", "O3 | -0.02 -1.79 -2.00 | 0.01 -0.07 -0.10 | 0.00 0.06 | -1.29 -1.29", "O4 | -0.02 1.81 1.99 | -0.01 0.02 0.06 | 0.00 0.02 | -1.34 -1.34", "O5 | 1.56 -0.94 2.01 | 0.02 -0.01 0.05 | 0.00 0.02 | -1.34 -1.34", "O6 | 1.61 0.93 -2.18 | 0.07 0.04 -0.08 | 0.00 0.06 | -1.31 -1.32", "O7 | 3.39 -1.96 -2.29 | -0.08 0.05 0.03 | 0.00 0.00 | -1.33 -1.33", "O8 | 0.01 3.94 -2.29 | 0.00 -0.10 0.03 | 0.00 0.00 | -1.33 -1.33", "O9 | 1.70 -0.93 -4.29 | 0.00 0.01 -0.09 | 0.00 0.00 | -1.34 -1.34", "O10 | 3.25 1.89 -4.43 | 0.03 0.01 -0.06 | 0.00 0.01 | -1.33 -1.34", "Ga2 | 3.27 1.90 -6.63 | 0.01 0.01 -0.01 | 0.00 0.00 | 1.99 1.99", "Zn3 | 1.60 -0.96 -6.68 | 0.01 0.00 0.00 | 0.00 0.00 | 1.36 1.36"]}, "curves_in_HSE06": {"columns": "x | Q in u½Å | the cell's energy in eV above its own minimum, of v_O(+2) | of v_O(+1). Brackets mark a point that the curve leaves out, as one charge's electrons are changing their state there or before it, and a dash one that wasn't obtained.", "points": ["-1.84 | -6.64 | 2.615 | (3.028)", "-1.37 | -4.95 | 1.412 | (1.845)", "-0.91 | -3.30 | 0.609 | (1.050)", "-0.45 | -1.62 | 0.145 | (0.561)", "0.00 | 0.00 | 0.000 | (0.305)", "0.25 | 0.90 | 0.044 | (0.200)", "0.50 | 1.81 | 0.173 | 0.103", "0.75 | 2.71 | 0.387 | 0.029", "1.00 | 3.62 | 0.682 | 0.000", "1.57 | 5.67 | 1.647 | 0.184", "2.00 | 7.25 | 2.664 | 0.619", "2.48 | 8.97 | 4.013 | 1.408", "2.98 | 10.77 | (5.652) | 2.603"]}, "host_crystal": {"primitive_cell_Å": ["6.6346 0.0248 0.0275", "-1.6479 2.8543 0.0000", "1.6985 0.9806 8.6074"], "supercell_matrix": [[-2, -3, 1], [0, 3, -1], [-1, -3, -1]], "nearest_image_Å": 13.2, "means_over_directions_in_r²SCAN": {"optical_permittivity": 4.05, "static_permittivity": 11.9, "mean_longitudinal_optical_phonon_meV": 70}, "masses_of_one_band_and_valley_in_HSE06": {"electron": {"density_of_states": 0.25, "harmonic_mean": 0.25}, "hole": {"density_of_states": 2.1, "harmonic_mean": 1.7}}}, "notes_on_the_results": {"notes_with_values_in_HSE06_unless_they_name_another_method": ["This v_O(+1) lies 0.10 eV above the lowest that was found at that charge, which lies on site 4 of O's 4 kinds (3 In and 1 Zn at a mean 2.12 Å in the crystal). The level between the two charges' lowest states, which needs a change of site, is at 2.73 eV from the valence band's edge.", "v_O(+1) is never the lowest charge (a negative U), by at least 0.18 eV: +2 and 0 are equal at 2.55 eV from the valence band's edge, though their lowest states and its own aren't all on one kind of site.", "In r²SCAN the level lies outside the gap, so one of the two charges would give up its carrier to a band."]}, "run_times": ["HSE06 relaxation and search for lower electronic states in our DFT code, 2 runs (167 atoms): 28 to 30 s each on one H200.", "HSE06 relaxation and search for lower electronic states in our DFT code, 2 runs (167 atoms): 25 to 34 s each on one H100.", "HSE06 in our DFT code: both charges' relaxations, the points of both curves, and the searches for lower electronic states (167 atoms): 197 s on one H200.", "HSE06 relaxation of the perfect supercell, and band edges in the primitive cell, in our DFT code (168 atoms): 20 s on one H200.", "HSE06 electron–phonon couplings with the band edges in our DFT code (167 atoms): 104 s on one H200.", "DD-r²SCAN in our DFT code: both charges' relaxations, the points of both curves, and the searches for lower electronic states (167 atoms): 229 s on one H200.", "DD-r²SCAN relaxation of the perfect supercell, and band edges in the primitive cell, in our DFT code (168 atoms): 27 s on one H200.", "HISS in our DFT code: both charges' relaxations, the points of both curves, and the searches for lower electronic states (167 atoms): 235 s on one H200.", "HISS relaxation of the perfect supercell, and band edges in the primitive cell, in our DFT code (168 atoms): 41 s on one H200.", "r²SCAN in our DFT code: both charges' relaxations, the points of both curves, and the searches for lower electronic states (167 atoms): 495 s on 32 vCPUs (AMD EPYC).", "r²SCAN relaxation of the perfect supercell, and band edges in the primitive cell, in our DFT code (168 atoms): 18 s on 32 vCPUs (AMD EPYC)."]}